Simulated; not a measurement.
{"formula": "La5Sn3", "space_group": "I4/mcm", "property": "Bader charges", "method": {"name": "r²SCAN, with Bader's analysis of the density", "program": "our DFT code", "known_error": "In our tests on over 100 crystals, our DFT code's and VASP's mean charges of an element differed by 0.01 e in the median, and by about 0.3 e at most, in perchlorates, where our DFT code's match a calculation with all the electrons."}, "notes": ["Sites are numbered by element in the order of the structure's list, and are given only where an element's atoms differ by 0.05 e or more.", "A Bader charge is not an oxidation state: in a salt it's usually smaller, and in an alloy it also counts how the atoms share the space.", "Our own script averages the atoms' charges, and gives any maximum of the density on a bond between two like atoms of a non-metal or metalloid to those atoms.", "Electrons between the atoms, as in an electride, count as an atom's unless the density has a maximum there.", "The values leave out spin–orbit coupling.", "The remaining notes are on the crystal's structure and ground state.", "r²SCAN can give a metal moments that are too large, or that the real one lacks, and can choose the wrong order."], "structure": {"cell": {"a": 12.849, "c": 6.47}, "sites": [["La", "4b", 0, 0.5, 0.25], ["La", "16k", 0.0833, 0.2152, 0], ["Sn", "4a", 0, 0, 0.25], ["Sn", "8h", 0.1602, 0.6602, 0]], "relaxed_in": "r²SCAN", "starting_structure": "a calculated one from the Materials Project"}, "values": {"mean_charges_e": {"La": 1.09, "Sn": -1.82}, "charges_of_unlike_sites_e": {"La1": 0.84, "La2": 1.15, "Sn1": -1.58, "Sn2": -1.94}, "mean_basin_volumes_Å3": {"La": 28.2, "Sn": 42.1}}, "ground_state": {"method": "r²SCAN", "program": "our DFT code", "energy_above_hull_meV_per_atom": 0, "magnetic_order": "ferromagnetic"}, "run_times": {"this_property": ["Our DFT code, r²SCAN single point with Bader charges (16 atoms, 160 k-points, spin-polarised): 68 s on 16 vCPUs (AMD EPYC)."]}}